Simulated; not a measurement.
{"formula": "MnCu2Al3", "space_group": "P4/mmm", "property": "Bader charges", "method": {"name": "r²SCAN, with Bader's analysis of the density", "program": "our DFT code", "known_error": "In our tests on over 100 crystals, our DFT code's and VASP's mean charges of an element differed by 0.01 e in the median, and by about 0.3 e at most, in perchlorates, where our DFT code's match a calculation with all the electrons."}, "notes": ["Sites are numbered by element in the order of the structure's list, and are given only where an element's atoms differ by 0.05 e or more.", "A Bader charge is not an oxidation state: in a salt it's usually smaller, and in an alloy it also counts how the atoms share the space.", "Our own script averages the atoms' charges, and gives any maximum of the density on a bond between two like atoms of a non-metal or metalloid to those atoms.", "Electrons between the atoms, as in an electride, count as an atom's unless the density has a maximum there.", "The remaining notes are on the crystal's structure and ground state.", "r²SCAN can give a metal moments that are too large, or that the real one lacks, and can choose the wrong order."], "caution": "The crystal's structure or ground state is in some doubt; see the notes after the results.", "values": {"mean_charges_e": {"Mn": -0.6, "Cu": -1.43, "Al": 1.15}, "charges_of_unlike_sites_e": {"Al1": 1.45, "Al2": 1.0}, "mean_basin_volumes_Å3": {"Mn": 15.8, "Cu": 17.7, "Al": 9.3}}, "structure": {"cell": {"a": 2.85, "c": 9.713}, "sites": [["Mn", "1a", 0, 0, 0], ["Cu", "2g", 0, 0, 0.3395], ["Al", "1d", 0.5, 0.5, 0.5], ["Al", "2h", 0.5, 0.5, 0.1736]], "relaxed_in": "r²SCAN", "starting_structure": "a calculated one from the Alexandria database"}, "ground_state": {"method": "r²SCAN", "program": "our DFT code", "energy_above_hull_meV_per_atom": 18, "magnetic_order": "ferromagnetic", "kind_of_order_is_decided_in_this_method": false}, "notes_on_the_results": {"notes": ["The remaining notes are on the crystal's structure and ground state.", "The magnetic order is undecided, since the lowest states are too close to rank with confidence."]}, "run_times": {"this_property": ["Our DFT code, r²SCAN single point with Bader charges (6 atoms, 1,152 k-points, spin-polarised): 55 s on 4 vCPUs (AMD EPYC)."]}}